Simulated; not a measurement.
{"formula": "La8AsSe3S4", "space_group": "R-3m", "property": "orbital make-up of the electronic states", "method": {"name": "r²SCAN+rVV10, with Löwdin's projections of the states", "program": "our DFT code", "known_error": "In our tests on 61 crystals, our DFT code and VASP agreed within 0.05 eV on a centre and 1 point on a share nine times in ten, but another choice of orbitals often changes a share by 10 to 60% of itself, and typically moves a centre by 0.1 eV, or by 0.3 for an early metal's d and 0.7 for a metal's p."}, "notes": ["Our DFT code projects the states on free atoms' orbitals, made orthogonal by Löwdin's method, and our own script averages over energy, so counts and shares are approximate.", "A shell's centre is the mean energy of the middle 80% of its filled states, over all its element's atoms, and its marks are the means around their 10% and 90% points. Its count includes its share of the bonds, so a formally empty shell has one too.", "Energies are from the Fermi level, and states are counted down to −12 eV, or −17 for La 5d, As 4s, As 4p, Se 4p and S 3p. A shell may have gaps between its marks, so its centre is a mean and needn't be a level. Weight in a distant band can pull a mark far out, and the centre too.", "Densities of states are of both spins, and are converged to about 5%, except beside narrow peaks and in dips. Those at the Fermi level are averaged over about 0.1 eV, so beside a steep edge they take in its tail.", "The rest of the states lies in shells that aren't named, such as most elements' outer s, or in no orbital, as between the atoms. Most metals' empty p shells aren't projected on, so their neighbours' counts and shares take in part of that weight.", "The d shell of La is wide enough to take in part of the neighbours' states, so its weight in the filled states and at the Fermi level can be too high.", "The f shell of La is empty in the free atom, so its count is mixed in from other states, and its weight in the filled states and at the Fermi level depends much on the projection.", "These states are calculated without spin–orbit coupling, which would split Se 4p."], "values": {"filled_shells": {"La 5d": {"electrons_per_atom": 2.1, "centre_eV": null, "lower_mark_eV": null, "upper_mark_eV": -0.3}, "La 4f": {"electrons_per_atom": 0.2, "centre_eV": -2.39, "lower_mark_eV": -4.9, "upper_mark_eV": -0.1}, "As 4s": {"electrons_per_atom": 1.4, "centre_eV": -10.64, "lower_mark_eV": -10.7, "upper_mark_eV": -10.6}, "As 4p": {"electrons_per_atom": 3.7, "centre_eV": -2.66, "lower_mark_eV": -3.3, "upper_mark_eV": -2.4}, "Se 4p": {"electrons_per_atom": 4.5, "centre_eV": -4.24, "lower_mark_eV": -5.2, "upper_mark_eV": -3.7}, "S 3p": {"electrons_per_atom": 4.5, "centre_eV": -4.71, "lower_mark_eV": -5.4, "upper_mark_eV": -3.9}}, "states_at_the_fermi_level_per_eV_per_atom": 0.49, "mean_states_per_eV_per_atom_in_ranges_from_the_fermi_level": {"−1.5 to 0 eV": 0.28, "−0.3 to 0 eV": 0.41, "0 to 0.3 eV": 0.51, "0 to 1.5 eV": 0.91}, "shares_at_the_fermi_level_percent": {"La 5d": 72, "La 4f": 17, "Se 4p": 2, "S 3p": 2, "As 4p": 1, "the rest": 5}, "states_at_the_fermi_level_per_eV_per_atom_of_its_element": {"La 5d": 0.7, "La 4f": 0.16, "As 4s": 0.002, "As 4p": 0.1, "Se 4p": 0.065, "S 3p": 0.046}}, "structure": {"cell": {"a": 8.458, "c": 20.783}, "sites": [["La", "6c", 0, 0, 0.2439], ["La", "18h", 0.1642, 0.8358, 0.0879], ["As", "3a", 0, 0, 0], ["Se", "9e", 0.5, 0, 0], ["S", "3b", 0, 0, 0.5], ["S", "9d", 0.5, 0, 0.5]], "relaxed_in": "r²SCAN+rVV10", "starting_structure": "a calculated one from the Alexandria database"}, "ground_state": {"method": "r²SCAN+rVV10", "program": "our DFT code", "energy_above_hull_meV_per_atom": 5, "magnetic_order": "none"}, "notes_on_the_results": {"notes": ["Part of La 5d lies far down, among the s bands, which pull its lower mark down to −9.3 eV, and can pull its centre too, which comes out at −3.29 eV, so neither is given as a value.", "Within 1.5 eV of the Fermi level the density of states, per eV and atom and averaged over about 0.1 eV, is highest (2.89) at the upper end of that range. Within 1.5 eV of the Fermi level it is lowest (0.084) at the lower end of that range."]}, "run_times": {"this_property": ["Our DFT code, r²SCAN+rVV10 single point with density of states (16 atoms, 5×5×5 k-mesh, 10×10×10 k-mesh for the density of states): 31 s on 16 vCPUs (AMD EPYC)."]}}